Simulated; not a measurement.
{"formula": "La2NiRh", "space_group": "Fm-3m", "property": "relaxed structure and formation energy", "method": {"name": "r²SCAN", "program": "dft", "known_error": "On alloys and other crystals with few anions or none in our tests, it missed measured formation enthalpies by 0.05 eV per atom and volumes by 1.5% on average. Its competing phases and elements may have used any of our builds. Put on one zero, their energies agreed within 0.13 meV per atom in nine of ten, but about one magnetic run in fifty ended in another state."}, "notes": ["A learned potential took the relaxation's first steps, and DFT finished it. No distortion of lower symmetry was looked for, except any that an order of spins or orbitals brings, so the crystal may be unstable against one.", "The hull is built from a list of measured and predicted phases of these elements, in the same method. Most of those were relaxed by a learned potential and then loosely by DFT, which in a few left the potential's cell as it was.", "In our tests the cohesive energies of 22 transition metals missed by 0.4 eV per atom on average, and a compound carries its elements' errors in proportion.", "The states at the Fermi level are averaged over about 0.1 eV.", "The formation energy is relative to double hcp La, ferromagnetic fcc Ni and fcc Rh."], "caution": "Some of these results are doubtful; see the notes after them.", "values": {"formation_energy_eV_per_atom": -0.438, "energy_above_hull_meV_per_atom": 104, "cohesive_energy_eV_per_atom": 4.93, "band_gap_eV": 0.0, "states_at_fermi_level_per_eV_per_atom": 0.54, "unenhanced_sommerfeld_coefficient_mJ_per_K2_per_mol_of_atoms": 1.27, "density_g_per_cm3": 8.11, "volume_Å3_per_atom": 22.51, "magnetic_order": "none", "dimensions_of_bonding": 3, "is_polar": false, "nearest_neighbours_Å": {"La–Ni": 3.08, "La–Rh": 3.08}, "neighbours": {"La": "4 Ni at 3.08 Å, 4 Rh at 3.08 Å and 6 La at 3.56 Å", "Ni": "8 La at 3.08 Å and 6 Rh at 3.56 Å", "Rh": "8 La at 3.08 Å and 6 Ni at 3.56 Å"}, "lowest_mixture_of_other_formulas": [{"formula": "La4Rh3", "space_group": "I-43d", "share_of_atoms": 0.583, "formation_energy_eV_per_atom": -0.736, "structure_is_from": "the Materials Project"}, {"formula": "La7Ni16", "space_group": "I-42m", "share_of_atoms": 0.213, "formation_energy_eV_per_atom": -0.278, "structure_is_from": "the Materials Project"}, {"formula": "LaNi", "space_group": "Cmcm", "share_of_atoms": 0.204, "formation_energy_eV_per_atom": -0.264, "structure_is_from": "the Materials Project"}], "energy_above_that_mixture_meV_per_atom": 104}, "structure": {"cell": {"a": 7.114}, "sites": [["La", "8c", 0.25, 0.25, 0.25], ["Ni", "4a", 0, 0, 0], ["Rh", "4b", 0.5, 0.5, 0.5]], "relaxed_in": "r²SCAN", "before_relaxation": {"source": "a calculated one from the Alexandria database", "space_group": "Fm-3m", "cell": {"a": 7.144}, "sites": [["La", "8c", 0.25, 0.25, 0.25], ["Ni", "4a", 0, 0, 0], ["Rh", "4b", 0.5, 0.5, 0.5]]}}, "notes_on_the_results": {"notes": ["Another structure of this formula, one from Alexandria in space group P2_1/m, lies 96 meV per atom below the crystal. That structure has a formation energy of −0.534 eV per atom and 23.2 Å³ per atom, and is listed with 8 atoms in its primitive cell. On its own mesh of k-points, that structure's gap is zero in r²SCAN.", "The relaxed crystal is itself among the listed phases, one built by analogy with a form of Pm₂NiRh.", "No lower state came from starting with parallel or opposed spins."]}, "run_times": {"relaxation_and_ground_state": ["The learned potential PET-OMat, first guess at the structure, which DFT may not use (4 atoms): 11 s on 4 vCPUs (AMD EPYC).", "r²SCAN single point, 9 runs: from 6 s (4 atoms, 7×7×7 k-mesh, light settings) to 27 s (8 atoms, 216 k-points, spin-polarised, light settings) on 4 vCPUs (Intel Xeon), summing to 1.8 min.", "r²SCAN relaxation, 2 runs (4 atoms): 12 s (432 k-points, 4 steps) and 21 s (13×13×13 k-mesh, 3 steps) on 4 vCPUs (Intel Xeon).", "r²SCAN single point with band energies (4 atoms, 8×8×8 k-mesh, bands at 96 k-points): 12 s on 4 vCPUs (Intel Xeon).", "Together these used 11 vCPU-minutes."]}}